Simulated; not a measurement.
{"formula": "La2Rh3CuSn4", "space_group": "P-4m2", "property": "orbital make-up of the electronic states", "method": {"name": "r²SCAN, with Löwdin's projections of the states", "program": "our DFT code", "known_error": "In our tests on 61 crystals, our DFT code and VASP agreed within 0.05 eV on a centre and 1 point on a share nine times in ten, but another choice of orbitals often changes a share by 10 to 60% of itself, and typically moves a centre by 0.1 eV, or by 0.3 for an early metal's d and 0.7 for a metal's p."}, "notes": ["Our DFT code projects the states on free atoms' orbitals, made orthogonal by Löwdin's method, and our own script averages over energy, so counts and shares are approximate.", "A shell's centre is the mean energy of the middle 80% of its filled states, over all its element's atoms, and its marks are the means around their 10% and 90% points. Its count includes its share of the bonds, so a formally empty shell has one too.", "Energies are from the Fermi level, and states are counted down to −12 eV, or −17 for La 5d, Sn 5s and Sn 5p. A shell may have gaps between its marks, so its centre is a mean and needn't be a level. Weight in a distant band can pull a mark far out, and the centre too.", "Densities of states are of both spins, and are converged to about 5%, except beside narrow peaks and in dips. Those at the Fermi level are averaged over about 0.1 eV, so beside a steep edge they take in its tail.", "The rest of the states lies in shells that aren't named, such as most elements' outer s, or in no orbital, as between the atoms. Most metals' empty p shells aren't projected on, so their neighbours' counts and shares take in part of that weight.", "The d shell of La is wide enough to take in part of the neighbours' states, so its weight in the filled states and at the Fermi level can be too high.", "The f shell of La is empty in the free atom, so its count is mixed in from other states, and its weight in the filled states and at the Fermi level depends much on the projection.", "These states are calculated without spin–orbit coupling, which would split Sn 5p."], "values": {"filled_shells": {"La 5d": {"electrons_per_atom": 2.1, "centre_eV": -2.24, "lower_mark_eV": -6.7, "upper_mark_eV": -0.3}, "La 4f": {"electrons_per_atom": 0.2, "centre_eV": -1.6, "lower_mark_eV": -4.4, "upper_mark_eV": -0.2}, "Rh 4d": {"electrons_per_atom": 8.5, "centre_eV": -2.3, "lower_mark_eV": -3.9, "upper_mark_eV": -0.9}, "Cu 3d": {"electrons_per_atom": 9.7, "centre_eV": -3.18, "lower_mark_eV": -3.8, "upper_mark_eV": -2.4}, "Sn 5s": {"electrons_per_atom": 1.3, "centre_eV": -7.79, "lower_mark_eV": -9.2, "upper_mark_eV": -3.8}, "Sn 5p": {"electrons_per_atom": 2.7, "centre_eV": -2.9, "lower_mark_eV": -5.3, "upper_mark_eV": -0.5}}, "states_at_the_fermi_level_per_eV_per_atom": 0.67, "mean_states_per_eV_per_atom_in_ranges_from_the_fermi_level": {"−1.5 to 0 eV": 0.69, "−0.3 to 0 eV": 0.67, "0 to 0.3 eV": 0.57, "0 to 1.5 eV": 0.46}, "shares_at_the_fermi_level_percent": {"Sn 5p": 30, "Rh 4d": 29, "La 5d": 26, "La 4f": 3, "Sn 5s": 3, "Cu 3d": 2, "the rest": 7}, "states_at_the_fermi_level_per_eV_per_atom_of_its_element": {"La 5d": 0.85, "La 4f": 0.1, "Rh 4d": 0.65, "Cu 3d": 0.14, "Sn 5s": 0.049, "Sn 5p": 0.5}}, "structure": {"cell": {"a": 4.593, "c": 10.378}, "sites": [["La", "2g", 0, 0.5, 0.2429], ["Rh", "1a", 0, 0, 0], ["Rh", "2g", 0, 0.5, 0.6271], ["Cu", "1b", 0.5, 0.5, 0], ["Sn", "1c", 0.5, 0.5, 0.5], ["Sn", "1d", 0, 0, 0.5], ["Sn", "2g", 0, 0.5, 0.8755]], "relaxed_in": "r²SCAN", "starting_structure": "a calculated one from the Alexandria database"}, "ground_state": {"method": "r²SCAN", "program": "our DFT code", "energy_above_hull_meV_per_atom": 27, "magnetic_order": "none"}, "notes_on_the_results": {"notes": ["Within 1.5 eV of the Fermi level the density of states, per eV and atom and averaged over about 0.1 eV, is highest (0.79) at −0.40 eV. Within 1.5 eV of the Fermi level it is lowest (0.39) at +1.40 eV."]}, "run_times": {"this_property": ["Our DFT code, r²SCAN single point with density of states (10 atoms, 256 k-points, 1,372-point k-mesh for the density of states): 38 s on 16 vCPUs (AMD EPYC)."]}}